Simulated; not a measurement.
{"formula": "Y5AlBi2", "space_group": "Pbam", "property": "relaxed structure and formation energy", "method": {"name": "r²SCAN+rVV10", "program": "our DFT code", "known_error": "On compounds with a large volume per atom in our tests, it missed measured formation enthalpies by 0.06 eV per atom and volumes by 1.7% on average. Its competing phases and elements may have used any of our builds. Put on one zero, their energies agreed within 0.13 meV per atom in nine of ten, but about one magnetic run in fifty ended in another state."}, "notes": ["A learned potential took the relaxation's first steps, and DFT finished it. No distortion of lower symmetry was looked for, except any that an order of spins or orbitals brings, so the crystal may be unstable against one.", "The hull is built from a list of measured and predicted phases of these elements, in the same method. Most of those were relaxed by a learned potential and then loosely by DFT, which in a few left the potential's cell as it was.", "In our tests the cohesive energies of 22 transition metals missed by 0.4 eV per atom on average, and a compound carries its elements' errors in proportion.", "Without spin–orbit coupling, which lowers free atoms of Tl, Pb, Bi and Po, the cohesive energy is too high.", "The states at the Fermi level are averaged over about 0.1 eV.", "A label such as Y1 counts that element's sites, in the structure's order.", "The formation energy is relative to hcp Y (ferromagnetic in r²SCAN+rVV10, unlike the real metal; the moments lower that metal by about 40 meV per Y atom), fcc Al and rhombohedral Bi.", "r²SCAN+rVV10 can give a metal moments that are too large, or that the real one lacks, and can choose the wrong order."], "structure": {"cell": {"a": 8.02, "b": 12.188, "c": 4.707}, "sites": [["Y", "2a", 0, 0, 0], ["Y", "4g", 0.1547, 0.2863, 0], ["Y", "4h", 0.1917, 0.5663, 0.5], ["Al", "2c", 0, 0.5, 0], ["Bi", "4h", 0.0725, 0.8278, 0.5]], "relaxed_in": "r²SCAN+rVV10", "before_relaxation": {"source": "a calculated one from the Alexandria database", "space_group": "Pbam", "cell": {"a": 8.163, "b": 12.208, "c": 4.697}, "sites": [["Y", "2a", 0, 0, 0], ["Y", "4g", 0.1558, 0.2864, 0], ["Y", "4h", 0.1919, 0.5626, 0.5], ["Al", "2c", 0, 0.5, 0], ["Bi", "4h", 0.0712, 0.8257, 0.5]]}}, "values": {"formation_energy_eV_per_atom": -0.682, "energy_above_hull_meV_per_atom": 48, "cohesive_energy_eV_per_atom": 4.5, "band_gap_eV": 0.0, "states_at_fermi_level_per_eV_per_atom": 0.54, "unenhanced_sommerfeld_coefficient_mJ_per_K2_per_mol_of_atoms": 1.27, "density_g_per_cm3": 6.42, "volume_Å3_per_atom": 28.76, "magnetic_order": "ferromagnetic", "kind_of_order_is_decided_in_this_method": true, "net_moment_μB_per_formula_unit": 2.44, "formation_energy_with_spin_orbit_eV_per_atom": -0.663, "band_gap_with_spin_orbit_eV": 0.0, "states_at_fermi_level_with_spin_orbit_per_eV_per_atom": 0.54, "dimensions_of_bonding": 3, "is_polar": false, "nearest_neighbours_Å": {"Y–Al": 2.89, "Y–Bi": 3.21}, "neighbours": {"Y1": "4 Bi at 3.21 Å and 8 Y (4 at 3.51, 2 at 3.70 and 2 at 3.80 Å)", "Y2": "1 Al at 2.89 Å, 4 Bi (2 at 3.25 and 2 at 3.29 Å) and 4 Y (1 at 3.70, 2 at 3.77 and 1 at 3.80 Å)", "Y3": "2 Al at 2.93 Å (107° apart), 3 Bi (1 at 3.32, 1 at 3.33 and 1 at 3.47 Å) and 5 Y (1 at 3.47, 2 at 3.51 and 2 at 3.77 Å)", "Al": "6 Y (2 at 2.89 and 4 at 2.93 Å) [octahedron, angles 73 to 107°]", "Bi": "9 Y at 3.21 to 3.47 Å"}, "lowest_mixture_of_other_formulas": [{"formula": "Y10Al3Bi3", "space_group": "P-62m", "share_of_atoms": 0.667, "formation_energy_eV_per_atom": -0.65, "structure_is_by_analogy": true}, {"formula": "Y5Bi3", "space_group": "Pnma", "share_of_atoms": 0.333, "formation_energy_eV_per_atom": -0.889, "structure_is_from": "the Materials Project"}], "energy_above_that_mixture_meV_per_atom": 48}, "notes_on_the_results": {"notes": ["The values with spin–orbit coupling rest on a further run, with no atom moved and the spins started along c. All the others leave it out. In our tests on six compounds, our DFT code and VASP differed by 0.01 eV per atom on average in the coupling's effect on the formation energy. The coupling's change in the states at the Fermi level is only rough, above all near a band's edge, since its tetrahedra aren't corrected for the bands' curvature.", "Another structure of this formula, one built by analogy with a form of Tb₅CoBi₂, in space group Pnma, lies 47 meV per atom below the crystal. That structure has a formation energy of −0.729 eV per atom and 28.7 Å³ per atom, and is listed with 32 atoms in its primitive cell. On its own mesh of k-points, that structure's gap is zero in r²SCAN+rVV10 (a full calculation may find another magnetic order, and a gap that differs by about 1 eV)."]}, "run_times": {"relaxation_and_ground_state": ["The learned potential PET-MAD, first guess at the structure, which DFT may not use (16 atoms): 14 s on 4 vCPUs (AMD EPYC).", "Our DFT code, r²SCAN+rVV10 single point, 2 runs (16 atoms): 17 s (72 k-points, light settings) and 56 s (24 k-points, spin-polarised) on 4 vCPUs (Intel Xeon).", "Our DFT code, r²SCAN+rVV10 single point, 17 runs (spin-polarised): from 25 s (16 atoms, 72 k-points, light settings) to 3.8 min (32 atoms, 48 k-points, light settings) on 16 vCPUs, summing to 21 min.", "Our DFT code, r²SCAN+rVV10 relaxation, 2 runs (16 atoms, 96 k-points, spin-polarised, 4 steps): 44 s to 1.9 min each on 16 vCPUs (Intel Xeon).", "Our DFT code, r²SCAN+rVV10 single point, 2 runs (spin-polarised, light settings): 55 s (16 atoms, 72 k-points) and 8.6 min (32 atoms, 48 k-points) on 16 vCPUs.", "Our DFT code, r²SCAN+rVV10 single point with band energies (16 atoms, 192 k-points, bands at 108 k-points, spin-polarised): 29 s on 16 vCPUs (AMD EPYC).", "Our DFT code, r²SCAN+rVV10 single point with density of states (16 atoms, 48 k-points, 384-point k-mesh for the density of states, spin-polarised): 36 s on 16 vCPUs (Intel Xeon).", "Our DFT code, r²SCAN+rVV10+SOC single point with density of states (16 atoms, 48 k-points, 384-point k-mesh for the density of states): 2.2 min on 16 vCPUs (Intel Xeon).", "Together these used 9.7 vCPU-hours."]}}